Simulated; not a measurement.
{"material": "amorphous SiO₂/largely crystalline HfO₂ with an oxide layer of Sm", "family": "dipole layers between amorphous silica and largely crystalline hafnia", "design": {"dopant": "Sm", "codopant": null, "share": 50}, "added_cations_1e14_per_cm2": {"Sm": 7.26}, "method": "Learned potentials made this structure. NEP89 quenched the two films, and PET-MAD relaxed them, and then, with every mass set to 25 u, melted the middle of the stack at 5000 K, held it at 3200 K for 4.5 ps, cooled it to 1400 K in 9 ps and then to 100 K, and relaxed it. r²SCAN in our DFT code at 500 eV (PAW, Γ point, dipole correction) then relaxed it for up to 12 steps, towards 0.12 eV/Å. Atoms tagged 0 stayed where the potentials put them, and those tagged 2 moved as one body. The undoped stacks' and crystalline oxides' values were calculated beforehand in our DFT code, with the same PAW files. A threshold shift is the vacuum step of a blank, which is the same stack with a layer of HfO₂, less this stack's. The learned potential is poor for open 4f shells, so it melted Y in place of Sm, and only the DFT relaxation tells the two apart. There Sm is trivalent, with its 4f electrons held in the core, so their levels are left out of the gap.", "check_against_measurements": "This method missed its check: for six elements, differences between mean shifts were 0.32 V off, where 0.25 was allowed and predicting no change gives 0.44. That supports a large change's direction, and not its size. The other quantities are unchecked. No measured shift was compared for Sm.", "limits": "There is no silicon channel, gate metal or fixed charge, and the layer was put at the interface by hand. The potentials have no explicit long-range electrostatics. PET-MAD's energies favour large dipoles more than r²SCAN's do, so it probably exaggerates differences between layers. The slab's free faces can set its gap. The melt's height is fixed by an assumed volume for each oxide, which the added thickness mostly repeats.", "note": "This is one small glass. Its step scatters from glass to glass by 0.6 to 1.2 V, depending on the layer, so only the mean of many is a prediction. A state's shares are as our DFT code divides it among the atoms, and another division would give other shares.", "caution": "Some of these results are doubtful; see the notes after them.", "zero_of_the_shifts": "The blank only adds HfO₂ to HfO₂, which should shift nothing, yet its vacuum step lies 0.26 ± 0.05 V from that of the stack with no layer, for an unknown cause. So the zero of these shifts is unsure by about that much, and those from the blank were mostly more negative than the measured ones.", "threshold_shift_of_all_cells_V": {"mean": -0.612, "standard_error": 0.08, "cells": 127, "mean_from_the_stack_with_no_layer": -0.344}, "r2SCAN": {"vacuum_step_hafnia_less_silica_eV": 1.733, "slab_gap_eV": 2.31, "highest_filled_state_shares": {"Si": 0.0, "O": 0.95, "Hf": 0.05, "Sm": 0.0}, "lowest_empty_state_shares": {"Si": 0.19, "O": 0.64, "Hf": 0.0, "Sm": 0.17}, "threshold_shift_V": -4.135, "largest_force_left_eV_per_angstrom": 0.497, "dopants": {"Sm": {"effective_coordination_number": 5.5, "oxygen_bond_angstrom": 2.349, "share_of_its_oxygens_on_Si": 0.56, "share_of_its_oxygens_on_Hf": 0.62}}, "Si_O_Si_bridges": 39, "oxygens_on_one_Si": 18, "O_O_bonds": 0}, "structure_from_the_learned_potentials": {"cell_angstrom": [10.5, 10.5, 29.0], "elements": "Si O O O O O Si Si Si O O Si O O O O Si O Si O O Si Si O O O Si O O Si O O Si Si O Si O Si O O Si Si Si O O O O O Si O O O O O O O O O Si O O O Si O Si O Si O O O Si O Hf Hf Hf O O O O O O O O O O O O Hf Hf Hf O O Hf Hf Hf O Hf Hf O Hf Hf O O O O O Hf O O O Hf Hf O Hf O O O Hf O Hf O O O O O O O O Hf O O O O O O Hf Hf Hf O Hf O O O O O O Sm Sm O Sm O Sm O Sm O Sm O Sm O O O Sm O O", "tags": "11100010111010010101100000010100011110001100100101010010101101101001010122221122211221111112112221212121112211112111221221111222221221212221112211111111111111111111", "positions_angstrom": [[9.846, 3.954, 10.807], [9.388, 4.93, 9.526], [4.978, 9.518, 9.991], [1.648, 9.165, 5.435], [3.771, 7.743, 5.057], [7.476, 1.032, 5.698], [0.594, 2.25, 16.551], [8.667, 5.42, 8.111], [8.277, 7.356, 15.552], [2.105, 2.049, 16.068], [9.928, 2.309, 10.634], [5.131, 8.196, 5.844], [1.156, 0.644, 12.206], [7.151, 5.95, 7.992], [3.136, 3.356, 7.001], [9.066, 0.077, 11.902], [9.757, 3.975, 6.089], [7.687, 4.788, 18.114], [4.71, 3.02, 6.973], [0.852, 2.228, 18.254], [2.001, 4.431, 9.079], [0.182, 9.459, 6.051], [2.316, 7.725, 5.754], [6.136, 0.165, 7.721], [9.752, 8.157, 5.714], [8.655, 4.036, 7.278], [6.038, 0.501, 6.161], [1.771, 8.075, 11.605], [9.465, 2.635, 5.284], [2.412, 4.332, 10.668], [4.958, 1.707, 6.035], [1.26, 6.576, 5.334], [10.224, 6.617, 5.899], [3.21, 7.276, 11.302], [3.597, 3.18, 10.711], [5.129, 2.831, 10.143], [6.752, 3.867, 13.441], [5.891, 5.716, 7.003], [1.317, 1.88, 8.302], [0.708, 3.971, 6.806], [6.037, 10.486, 9.352], [7.066, 4.534, 12.013], [0.189, 0.71, 8.461], [9.818, 6.382, 7.47], [4.299, 7.915, 12.241], [0.458, 9.828, 7.627], [9.933, 0.17, 5.336], [5.683, 1.32, 10.399], [9.016, 1.282, 6.052], [3.057, 5.655, 11.332], [6.062, 6.858, 5.829], [0.222, 0.028, 9.907], [9.345, 1.273, 7.672], [4.539, 5.926, 7.894], [3.188, 7.533, 9.648], [2.402, 7.455, 7.364], [8.684, 4.271, 11.855], [9.585, 5.311, 5.161], [10.377, 0.888, 11.355], [6.211, 3.845, 10.776], [4.741, 8.423, 7.415], [7.615, 10.167, 9.699], [6.588, 2.431, 14.21], [5.104, 2.772, 8.517], [8.242, 9.432, 11.005], [5.697, 9.625, 5.338], [1.774, 3.389, 7.871], [0.893, 4.253, 11.307], [5.662, 4.224, 6.403], [6.672, 6.063, 12.099], [3.788, 7.325, 8.171], [7.025, 9.024, 11.957], [4.388, 4.484, 23.503], [7.888, 9.737, 23.521], [6.138, 1.82, 22.406], [7.888, 0.705, 22.128], [2.598, 7.394, 20.34], [3.073, 10.136, 16.86], [6.139, 8.443, 23.89], [4.389, 3.232, 21.918], [7.891, 8.486, 21.936], [3.35, 0.172, 13.681], [0.348, 9.745, 14.432], [6.136, 5.632, 23.935], [6.134, 0.386, 23.942], [2.877, 9.845, 19.731], [6.233, 2.098, 20.129], [1.943, 9.395, 13.406], [4.306, 8.44, 19.831], [6.098, 6.022, 18.648], [4.728, 7.568, 18.053], [4.388, 0.704, 22.121], [6.522, 7.621, 13.37], [1.022, 3.512, 19.913], [4.387, 9.739, 23.518], [0.887, 0.706, 22.122], [0.888, 4.486, 23.508], [7.887, 3.493, 19.773], [4.39, 8.484, 21.934], [6.264, 0.845, 18.351], [7.886, 4.484, 23.506], [4.794, 4.657, 18.068], [2.638, 0.389, 23.939], [9.557, 2.05, 20.278], [5.904, 9.822, 19.638], [10.102, 0.91, 16.469], [2.639, 7.074, 22.415], [9.634, 3.192, 23.881], [9.807, 4.514, 19.602], [0.83, 7.527, 18.071], [4.418, 3.523, 19.628], [0.893, 8.565, 19.808], [9.641, 8.445, 23.891], [7.832, 8.732, 19.789], [7.962, 2.211, 18.1], [9.613, 9.803, 20.111], [7.888, 5.96, 22.123], [9.637, 1.823, 22.41], [2.631, 4.522, 19.722], [9.639, 7.076, 22.416], [2.64, 5.633, 23.936], [9.091, 8.579, 16.275], [8.42, 7.92, 13.976], [9.669, 7.329, 20.245], [2.572, 2.003, 20.25], [2.639, 3.193, 23.874], [0.883, 3.232, 21.924], [9.639, 0.388, 23.943], [2.638, 1.822, 22.404], [7.887, 3.233, 21.921], [8.894, 5.936, 15.976], [9.638, 5.633, 23.936], [0.889, 5.957, 22.122], [9.279, 8.283, 10.506], [0.888, 8.483, 21.934], [9.593, 0.757, 18.698], [0.888, 9.739, 23.517], [6.138, 7.075, 22.414], [6.136, 3.191, 23.875], [2.579, 0.835, 18.476], [4.352, 1.862, 18.22], [6.088, 7.319, 20.33], [4.389, 5.958, 22.117], [2.638, 8.445, 23.888], [0.818, 10.15, 18.381], [6.606, 7.18, 15.486], [8.11, 3.735, 16.24], [5.02, 10.232, 12.257], [10.249, 3.556, 16.257], [9.572, 6.222, 18.229], [5.957, 2.843, 15.652], [8.847, 10.301, 14.832], [8.075, 1.87, 14.547], [0.65, 8.242, 9.706], [5.676, 0.072, 16.589], [1.041, 8.995, 16.452], [7.719, 7.377, 18.349], [4.651, 8.639, 16.089], [5.585, 9.175, 14.128], [2.564, 8.279, 14.951], [6.175, 4.647, 20.185], [4.138, 1.368, 15.522], [7.966, 10.176, 18.279], [5.566, 1.492, 13.443]]}, "structure_after_r2SCAN": {"cell_angstrom": [10.5, 10.5, 29.0], "elements": "Si O O O O O Si Si Si O O Si O O O O Si O Si O O Si Si O O O Si O O Si O O Si Si O Si O Si O O Si Si Si O O O O O Si O O O O O O O O O Si O O O Si O Si O Si O O O Si O Hf Hf Hf O O O O O O O O O O O O Hf Hf Hf O O Hf Hf Hf O Hf Hf O Hf Hf O O O O O Hf O O O Hf Hf O Hf O O O Hf O Hf O O O O O O O O Hf O O O O O O Hf Hf Hf O Hf O O O O O O Sm Sm O Sm O Sm O Sm O Sm O Sm O O O Sm O O", "tags": "11100010111010010101100000010100011110001100100101010010101101101001010122221122211221111112112221212121112211112111221221111222221221212221112211111111111111111111", "positions_angstrom": [[9.743, 3.885, 10.812], [9.357, 4.909, 9.529], [4.852, 9.382, 9.877], [1.648, 9.165, 5.435], [3.771, 7.743, 5.057], [7.476, 1.032, 5.698], [-0.222, 1.995, 16.679], [8.667, 5.42, 8.111], [7.636, 6.911, 15.452], [1.198, 1.717, 16.023], [9.78, 2.24, 10.598], [5.131, 8.196, 5.844], [0.965, 0.606, 12.254], [7.151, 5.95, 7.992], [3.136, 3.356, 7.001], [8.914, -0.031, 11.785], [9.757, 3.975, 6.089], [6.806, 4.225, 18.117], [4.71, 3.02, 6.973], [0.041, 1.682, 18.313], [1.944, 4.446, 9.068], [0.182, 9.459, 6.051], [2.316, 7.725, 5.754], [6.136, 0.165, 7.721], [9.752, 8.157, 5.714], [8.655, 4.036, 7.278], [6.038, 0.501, 6.161], [1.72, 8.062, 11.591], [9.465, 2.635, 5.284], [2.33, 4.248, 10.661], [4.958, 1.707, 6.035], [1.26, 6.576, 5.334], [10.224, 6.617, 5.899], [3.106, 7.182, 11.317], [3.512, 3.11, 10.624], [5.067, 2.708, 10.148], [6.467, 3.88, 13.35], [5.891, 5.716, 7.003], [1.317, 1.88, 8.302], [0.708, 3.971, 6.806], [5.956, 10.361, 9.318], [6.954, 4.469, 11.934], [0.189, 0.71, 8.461], [9.818, 6.382, 7.47], [4.236, 7.728, 12.268], [0.458, 9.828, 7.627], [9.933, 0.17, 5.336], [5.579, 1.174, 10.306], [9.016, 1.282, 6.052], [2.912, 5.573, 11.368], [6.062, 6.858, 5.829], [0.188, 0.006, 9.895], [9.345, 1.273, 7.672], [4.539, 5.926, 7.894], [3.143, 7.41, 9.653], [2.402, 7.455, 7.364], [8.586, 4.206, 11.861], [9.585, 5.311, 5.161], [10.221, 0.82, 11.336], [6.213, 3.677, 10.698], [4.741, 8.423, 7.415], [7.528, 9.992, 9.597], [5.887, 2.431, 13.874], [5.104, 2.772, 8.517], [8.139, 9.28, 10.917], [5.697, 9.625, 5.338], [1.774, 3.389, 7.871], [0.809, 4.118, 11.273], [5.662, 4.224, 6.403], [6.537, 5.984, 11.782], [3.788, 7.325, 8.171], [6.918, 8.832, 11.815], [3.512, 3.907, 23.504], [7.012, 9.159, 23.522], [5.262, 1.242, 22.407], [7.012, 0.127, 22.129], [1.745, 6.824, 20.329], [2.31, 9.692, 16.884], [5.264, 7.865, 23.891], [3.513, 2.654, 21.919], [7.016, 7.908, 21.936], [3.126, -0.208, 13.945], [-0.191, 9.518, 14.388], [5.26, 5.054, 23.936], [5.259, -0.192, 23.943], [1.957, 9.25, 19.722], [5.332, 1.556, 20.174], [1.5, 9.292, 13.464], [3.441, 7.85, 19.808], [5.238, 5.473, 18.61], [3.953, 7.131, 17.951], [3.512, 0.126, 22.122], [6.228, 7.424, 13.165], [0.147, 2.964, 19.956], [3.511, 9.161, 23.518], [0.012, 0.128, 22.122], [0.012, 3.908, 23.509], [7.006, 2.972, 19.816], [3.514, 7.906, 21.935], [5.408, 0.31, 18.502], [7.01, 3.906, 23.507], [3.892, 4.12, 18.063], [1.762, -0.189, 23.94], [8.691, 1.467, 20.273], [5.004, 9.255, 19.677], [9.059, 0.879, 16.422], [1.764, 6.496, 22.416], [8.758, 2.615, 23.882], [8.896, 3.948, 19.722], [0.079, 6.98, 18.086], [3.516, 3.008, 19.667], [0.046, 8.029, 19.8], [8.765, 7.867, 23.892], [7.018, 8.123, 19.782], [7.057, 1.666, 18.17], [8.798, 9.251, 20.068], [7.012, 5.382, 22.124], [8.761, 1.245, 22.411], [1.74, 3.988, 19.756], [8.763, 6.498, 22.417], [1.764, 5.055, 23.937], [8.395, 8.149, 16.209], [8.063, 7.333, 13.894], [8.798, 6.784, 20.221], [1.718, 1.451, 20.261], [1.763, 2.615, 23.874], [0.007, 2.654, 21.925], [8.763, -0.19, 23.943], [1.762, 1.244, 22.405], [7.011, 2.655, 21.922], [8.04, 5.447, 15.93], [8.762, 5.055, 23.937], [0.014, 5.379, 22.123], [9.219, 8.163, 10.441], [0.012, 7.905, 21.935], [8.718, 0.227, 18.685], [0.012, 9.162, 23.518], [5.263, 6.497, 22.415], [5.261, 2.613, 23.876], [1.7, 0.265, 18.518], [3.476, 1.367, 18.227], [5.208, 6.738, 20.296], [3.513, 5.38, 22.118], [1.762, 7.867, 23.889], [-0.068, 9.638, 18.231], [5.967, 6.924, 15.196], [7.378, 3.119, 16.257], [4.801, 10.188, 12.282], [9.59, 3.426, 16.641], [8.816, 5.586, 18.168], [5.166, 2.744, 15.297], [8.078, 9.985, 14.729], [7.222, 1.587, 14.274], [0.62, 8.138, 9.605], [4.948, -0.171, 16.589], [0.387, 8.363, 16.372], [6.883, 6.823, 18.301], [4.061, 8.366, 15.963], [5.846, 9.281, 14.02], [2.036, 7.906, 14.756], [5.284, 4.107, 20.174], [3.4, 1.295, 15.768], [7.083, 9.628, 18.33], [4.908, 1.805, 12.802]]}, "notes_on_the_results": {"known_limit": "Where our DFT code holds a lanthanide's 4f shell in the core, it uses pslibrary's PAW files with an added f projector. That projector was set by agreement with VASP, so a repeat in VASP isn't wholly independent. "}, "run_times": ["melt and quench of 2 cells with the learned potential PET-MAD, 64 runs (164 atoms): 2,172 to 5,386 s each on 4 vCPUs (AMD EPYC, Intel Xeon).", "r²SCAN relaxation in our DFT code, 128 runs (164 atoms): 154 to 1,190 s each on 16 vCPUs (AMD EPYC, Intel Xeon).", "HSE06 single point in our DFT code, 4 runs (164 atoms): 457 to 624 s each on 16 vCPUs (AMD EPYC)."]}